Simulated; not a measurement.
{"formula": "Y2RhZn3", "space_group": "Cm", "property": "Bader charges", "method": {"name": "r²SCAN, with Bader's analysis of the density", "program": "our DFT code", "known_error": "In our tests on over 100 crystals, our DFT code's and VASP's mean charges of an element differed by 0.01 e in the median, and by about 0.3 e at most, in perchlorates, where our DFT code's match a calculation with all the electrons."}, "notes": ["Sites are numbered by element in the order of the structure's list, and are given only where an element's atoms differ by 0.05 e or more.", "A Bader charge is not an oxidation state: in a salt it's usually smaller, and in an alloy it also counts how the atoms share the space.", "Our own script averages the atoms' charges, and gives any maximum of the density on a bond between two like atoms of a non-metal or metalloid to those atoms.", "Electrons between the atoms, as in an electride, count as an atom's unless the density has a maximum there."], "values": {"mean_charges_e": {"Y": 1.63, "Rh": -1.53, "Zn": -0.57}, "charges_of_unlike_sites_e": {"Zn1": -0.62, "Zn2": -0.68, "Zn3": -0.43}, "mean_basin_volumes_Å3": {"Y": 16.0, "Rh": 25.3, "Zn": 19.2}}, "structure": {"cell": {"a": 10.039, "b": 4.324, "c": 6.929, "beta": 130.07}, "sites": [["Y", "2a", 0, 0, 0], ["Y", "2a", 0.102, 0, 0.6067], ["Rh", "2a", 0.3964, 0, 0.6238], ["Zn", "2a", 0.3825, 0, 0.2122], ["Zn", "2a", 0.719, 0, 0.0306], ["Zn", "2a", 0.7181, 0, 0.4162]], "relaxed_in": "r²SCAN", "starting_structure": "a calculated one from the Alexandria database"}, "ground_state": {"method": "r²SCAN", "program": "our DFT code", "energy_above_hull_meV_per_atom": 41, "magnetic_order": "none"}, "run_times": {"this_property": ["Our DFT code, r²SCAN single point with Bader charges (6 atoms, 864 k-points): 46 s on 4 vCPUs (AMD EPYC)."]}}